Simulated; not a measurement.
{"formula": "CaV3O5", "space_group": "P2_1/m", "property": "infrared spectrum", "method": {"name": "r²SCAN+U (U = 1 eV on V), from the harmonic vibrations at Γ and the Born charges, with those charges from Berry phases, and with the electronic permittivity in HSE06", "program": "dft", "known_error": "In our tests of r²SCAN on 200 measured infrared and Raman lines of 41 crystals, half of the frequencies were within 1.6% and nine in ten within 7%, soft ones worst, but no intensity was compared with a measurement; none of those tests was on a magnet."}, "notes": ["In our tests HSE06's electronic permittivity was 5% below the measured one in MnO, and 7 to 25% below PBEsol+U's in four oxides.", "By symmetry, the optical modes are 13Ag + 11Bg, seen in Raman spectra alone; and 13Au + 14Bu, seen in infrared spectra alone.", "Only a few kinds of bond are examined in naming a mode's motion, so it may also stretch others.", "The lines are at their harmonic, transverse frequencies. Stability away from Γ wasn't calculated. Intensities are areas, averaged over directions and for a mole of the formula as it's written. A relative one has the largest as 100, and is null where symmetry forbids the line. Brackets give the direction of the field that is absorbed. Only the main shares of the kinetic energy are given.", "The remaining notes are on the crystal's structure and ground state.", "In our tests on oxides, the gap in r²SCAN with a U missed measured ones by 0.5 eV on average, and was about as often too wide as too narrow.", "r²SCAN+U can choose the wrong magnetic order, or give one to a crystal that really has none.", "With a U, an order of the d orbitals can distort a crystal far more than it really does."], "structure": {"cell": {"a": 3.021, "b": 12.601, "c": 5.171, "beta": 105.33}, "sites": [["Ca", "2e", 0.4722, 0.25, 0.9639], ["V", "2a", 0, 0, 0], ["V", "4f", 0.2716, 0.6089, 0.539], ["O", "2e", 0.8116, 0.25, 0.619], ["O", "4f", 0.0904, 0.1408, 0.2037], ["O", "4f", 0.3643, 0.0485, 0.7135]], "relaxed_in": "r²SCAN+U (U = 1 eV on V)", "starting_structure": "a calculated one from the Open Quantum Materials Database"}, "values": {"infrared_active_lines": 27, "strongest_line_cm-1": 462, "its_intensity_km_per_mol": 2055, "total_intensity_km_per_mol": 10433, "highest_polar_longitudinal_frequency_cm-1": 753, "lines": [{"frequency_cm-1": 71, "symmetry": "Au (∥ b)", "relative_intensity": 17, "raman_active": false, "kinetic_energy": "V 79%, O 19%"}, {"frequency_cm-1": 97, "symmetry": "Au (∥ b)", "relative_intensity": 5, "raman_active": false, "kinetic_energy": "V 66%, O 30%"}, {"frequency_cm-1": 103, "symmetry": "Au (∥ b)", "relative_intensity": 4, "raman_active": false, "kinetic_energy": "V 71%, O 27%"}, {"frequency_cm-1": 113, "symmetry": "Ag", "relative_intensity": null, "raman_active": true, "kinetic_energy": "V 45%, Ca 33%, O 21%"}, {"frequency_cm-1": 124, "symmetry": "Ag", "relative_intensity": null, "raman_active": true, "kinetic_energy": "Ca 40%, V 35%, O 25%"}, {"frequency_cm-1": 134, "symmetry": "Bu (⊥ b)", "relative_intensity": 56, "raman_active": false, "kinetic_energy": "V 80%"}, {"frequency_cm-1": 159, "symmetry": "Bg", "relative_intensity": null, "raman_active": true, "kinetic_energy": "V 54%, Ca 30%, O 15%"}, {"frequency_cm-1": 177, "symmetry": "Bg", "relative_intensity": null, "raman_active": true, "kinetic_energy": "V 60%, Ca 21%, O 19%"}, {"frequency_cm-1": 181, "symmetry": "Bu (⊥ b)", "relative_intensity": 0, "raman_active": false, "kinetic_energy": "V 66%, O 28%"}, {"frequency_cm-1": 201, "symmetry": "Bu (⊥ b)", "relative_intensity": 9, "raman_active": false, "kinetic_energy": "Ca 60%, V 29%"}, {"frequency_cm-1": 209, "symmetry": "Au (∥ b)", "relative_intensity": 2, "raman_active": false, "kinetic_energy": "V 76%"}, {"frequency_cm-1": 211, "symmetry": "Bg", "relative_intensity": null, "raman_active": true, "kinetic_energy": "V 72%, O 17%"}, {"frequency_cm-1": 216, "symmetry": "Ag", "relative_intensity": null, "raman_active": true, "kinetic_energy": "Ca 48%, V 45%"}, {"frequency_cm-1": 228, "symmetry": "Bu (⊥ b)", "relative_intensity": 1, "raman_active": false, "kinetic_energy": "V 52%, Ca 39%"}, {"frequency_cm-1": 233, "symmetry": "Au (∥ b)", "relative_intensity": 37, "raman_active": false, "kinetic_energy": "Ca 43%, V 41%, O 16%"}, {"frequency_cm-1": 268, "symmetry": "Au (∥ b)", "relative_intensity": 12, "raman_active": false, "kinetic_energy": "V 77%"}, {"frequency_cm-1": 276, "symmetry": "Bg", "relative_intensity": null, "raman_active": true, "kinetic_energy": "V 54%, Ca 32%"}, {"frequency_cm-1": 281, "symmetry": "Bu (⊥ b)", "relative_intensity": 3, "raman_active": false, "kinetic_energy": "V 89%"}, {"frequency_cm-1": 295, "symmetry": "Ag", "relative_intensity": null, "raman_active": true, "kinetic_energy": "O 46%, V 31%, Ca 22%"}, {"frequency_cm-1": 300, "symmetry": "Bu (⊥ b)", "relative_intensity": 6, "raman_active": false, "kinetic_energy": "O 38%, V 38%, Ca 25%"}, {"frequency_cm-1": 312, "symmetry": "Ag", "relative_intensity": null, "raman_active": true, "kinetic_energy": "V 69%, O 16%, Ca 15%"}, {"frequency_cm-1": 340, "symmetry": "Bg", "relative_intensity": null, "raman_active": true, "kinetic_energy": "O 95%"}, {"frequency_cm-1": 342, "symmetry": "Ag", "relative_intensity": null, "raman_active": true, "kinetic_energy": "O 61%, Ca 31%"}, {"frequency_cm-1": 345, "symmetry": "Au (∥ b)", "relative_intensity": 26, "raman_active": false, "kinetic_energy": "O 72%, V 21%", "motion": "stretches V–O"}, {"frequency_cm-1": 361, "symmetry": "Bu (⊥ b)", "relative_intensity": 13, "raman_active": false, "kinetic_energy": "O 87%"}, {"frequency_cm-1": 363, "symmetry": "Ag", "relative_intensity": null, "raman_active": true, "kinetic_energy": "O 90%"}, {"frequency_cm-1": 379, "symmetry": "Bu (⊥ b)", "relative_intensity": 0, "raman_active": false, "kinetic_energy": "O 67%, Ca 20%"}, {"frequency_cm-1": 411, "symmetry": "Au (∥ b)", "relative_intensity": 0, "raman_active": false, "kinetic_energy": "O 79%, V 21%", "motion": "stretches V–O"}, {"frequency_cm-1": 418, "symmetry": "Bu (⊥ b)", "relative_intensity": 60, "raman_active": false, "kinetic_energy": "O 81%, V 19%", "motion": "stretches V–O"}, {"frequency_cm-1": 429, "symmetry": "Bg", "relative_intensity": null, "raman_active": true, "kinetic_energy": "O 99%", "motion": "stretches V–O"}, {"frequency_cm-1": 430, "symmetry": "Ag", "relative_intensity": null, "raman_active": true, "kinetic_energy": "O 93%", "motion": "stretches V–O"}, {"frequency_cm-1": 437, "symmetry": "Bg", "relative_intensity": null, "raman_active": true, "kinetic_energy": "O 81%, V 19%", "motion": "stretches V–O"}, {"frequency_cm-1": 442, "symmetry": "Au (∥ b)", "relative_intensity": 3, "raman_active": false, "kinetic_energy": "O 83%, V 17%", "motion": "stretches V–O"}, {"frequency_cm-1": 442, "symmetry": "Ag", "relative_intensity": null, "raman_active": true, "kinetic_energy": "O 81%, V 17%", "motion": "stretches V–O"}, {"frequency_cm-1": 453, "symmetry": "Bu (⊥ b)", "relative_intensity": 52, "raman_active": false, "kinetic_energy": "O 80%, V 18%", "motion": "stretches V–O"}, {"frequency_cm-1": 460, "symmetry": "Au (∥ b)", "relative_intensity": 15, "raman_active": false, "kinetic_energy": "O 78%, V 22%", "motion": "stretches V–O"}, {"frequency_cm-1": 462, "symmetry": "Bu (⊥ b)", "relative_intensity": 100, "raman_active": false, "kinetic_energy": "O 74%, V 26%", "motion": "stretches V–O"}, {"frequency_cm-1": 463, "symmetry": "Ag", "relative_intensity": null, "raman_active": true, "kinetic_energy": "O 84%, V 16%", "motion": "stretches V–O"}, {"frequency_cm-1": 467, "symmetry": "Bg", "relative_intensity": null, "raman_active": true, "kinetic_energy": "O 97%", "motion": "stretches V–O"}, {"frequency_cm-1": 476, "symmetry": "Ag", "relative_intensity": null, "raman_active": true, "kinetic_energy": "O 90%", "motion": "stretches V–O"}, {"frequency_cm-1": 477, "symmetry": "Au (∥ b)", "relative_intensity": 51, "raman_active": false, "kinetic_energy": "O 81%, V 19%", "motion": "stretches V–O"}, {"frequency_cm-1": 479, "symmetry": "Bg", "relative_intensity": null, "raman_active": true, "kinetic_energy": "O 88%", "motion": "stretches V–O"}, {"frequency_cm-1": 497, "symmetry": "Bu (⊥ b)", "relative_intensity": 3, "raman_active": false, "kinetic_energy": "O 74%, V 26%", "motion": "stretches V–O"}, {"frequency_cm-1": 502, "symmetry": "Au (∥ b)", "relative_intensity": 20, "raman_active": false, "kinetic_energy": "O 72%, V 27%", "motion": "stretches V–O"}, {"frequency_cm-1": 506, "symmetry": "Bg", "relative_intensity": null, "raman_active": true, "kinetic_energy": "O 93%", "motion": "stretches V–O"}, {"frequency_cm-1": 508, "symmetry": "Ag", "relative_intensity": null, "raman_active": true, "kinetic_energy": "O 99%"}, {"frequency_cm-1": 521, "symmetry": "Bu (⊥ b)", "relative_intensity": 0, "raman_active": false, "kinetic_energy": "O 95%"}, {"frequency_cm-1": 558, "symmetry": "Au (∥ b)", "relative_intensity": 10, "raman_active": false, "kinetic_energy": "O 92%", "motion": "stretches V–O"}, {"frequency_cm-1": 585, "symmetry": "Ag", "relative_intensity": null, "raman_active": true, "kinetic_energy": "O 88%"}, {"frequency_cm-1": 615, "symmetry": "Bu (⊥ b)", "relative_intensity": 1, "raman_active": false, "kinetic_energy": "O 76%, V 24%", "motion": "stretches V–O"}, {"frequency_cm-1": 640, "symmetry": "Bg", "relative_intensity": null, "raman_active": true, "kinetic_energy": "O 84%", "motion": "stretches V–O"}]}, "ground_state": {"method": "r²SCAN+U", "program": "dft", "energy_above_hull_meV_per_atom": 16, "magnetic_order": "antiferromagnetic"}, "notes_on_the_results": {"notes": ["The Born charges, as means over directions and each element's atoms, are 2.68 for Ca, 3.09 for V and −2.39 for O. A line's dipole needn't follow from the mean Born charges, since their principal values run from −3.25 to 6.41 for V and from −5.18 to −1.06 for O.", "The remaining notes are on the crystal's structure and ground state.", "The crystal's relaxation began in space group Cmcm with 18 atoms in the primitive cell, and didn't keep that symmetry."]}, "run_times": {"this_property": ["r²SCAN+U finite-difference Γ-point phonons with their ground state (36 atoms, 96 k-points, spin-polarised): 2.8 h on 16 vCPUs (AMD EPYC).", "r²SCAN+U single point with Berry-phase polarisation, 30 runs (36 atoms, 126 k-points, spin-polarised): 5.9 to 13 min each on 16 vCPUs (AMD EPYC), summing to 5.1 h.", "HSE06 single point (36 atoms, 24 k-points, spin-polarised): 35 min on 16 vCPUs (AMD EPYC).", "HSE06 DFPT permittivity and Born charges with their ground state (36 atoms, 24 k-points, spin-polarised): 2.1 h on 32 vCPUs (AMD EPYC).", "Together these used 204 vCPU-hours."]}}